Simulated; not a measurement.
{"formula": "MgCo2SbO6", "space_group": "R3", "property": "surface energy and band edges", "of": {"face": "(0 0 0 1)", "terminations": ["Co, with 3 O at 0.82 Å beneath it as cut", "Mg, with 3 O at 0.88 Å beneath it as cut"]}, "method": {"name": "r²SCAN+U (U = 2.3 eV on Co) on a slab", "program": "dft"}, "notes": ["The cut breaks 13.5 Co–O (2.26 Å) and 13.5 Mg–O (2.18 Å) bonds per nm², for the two new faces together.", "The slab's two sides differ, so its energy and stress are their means, and any pair of numbers is in the order of the terminations.", "With a U, the d or f electrons at a face may have several states, and no other was sought.", "The slab is bare and stoichiometric. A learned potential (PET-OMat) chose its cut.", "The values leave out spin–orbit coupling.", "The remaining notes are on the crystal's structure and ground state.", "In our tests on oxides, the gap in r²SCAN with a U missed measured ones by 0.5 eV on average, and was about as often too wide as too narrow.", "r²SCAN+U can choose the wrong magnetic order, or give one to a crystal that really has none."], "caution": "Some of these results are doubtful; see the notes after them.", "values": {"mean_surface_energy_J_per_m2": null, "ionisation_energy_eV": null, "electron_affinity_eV": null}, "structure": {"cell": {"a": 5.066, "c": 13.924}, "sites": [["Mg", "3a", 0, 0, 0], ["Co", "3a", 0, 0, 0.2], ["Co", "3a", 0, 0, 0.7202], ["Sb", "3a", 0, 0, 0.5146], ["O", "9b", 0.0148, 0.305, 0.1126], ["O", "9b", 0.0342, 0.6883, 0.2702]], "relaxed_in": "r²SCAN+U (U = 2.3 eV on Co)", "starting_structure": "a calculated one from the Alexandria database", "slab": {"atoms": 50, "thickness_A": 23.2, "surface_cell": {"a": 5.07, "b": 5.07, "gamma": 120.0}}}, "ground_state": {"method": "r²SCAN+U", "program": "dft", "energy_above_hull_meV_per_atom": 33, "magnetic_order": "ferromagnetic"}, "notes_on_the_results": {"notes": ["As cut, the slab has an electric field inside, from a polar cut or from charge that passes between its sides, and it wasn't relaxed. Another termination of this face needn't have one. Such a field tilts a slab's levels, and makes its energy depend on its thickness. So its figures are unreliable, and none is given as a value."], "on_the_method": {"known_error": "None applies, since it gives no value."}}, "run_times": {"this_property": ["The learned potential PET-OMat, first guess at the structure, which DFT may not use (10 atoms): 8 s on 4 vCPUs (AMD EPYC).", "The learned potential PET-OMat, screening and relaxations of candidate slabs, 4 runs (at most 96 atoms): from 90 s (1 face) to 3.6 min (14 faces) on 16 vCPUs (AMD EPYC), summing to 8.7 min.", "r²SCAN+U single point, 9 runs (spin-polarised): from 42 s (50 atoms, 16 k-points, cell with vacuum) to 45 min (60 atoms, 88 k-points, cell with vacuum) on 16 vCPUs, summing to 95 min.", "r²SCAN+U single point, 4 runs (10 atoms, spin-polarised): from 35 s (96 k-points) to 62 s (108 k-points) on 4 vCPUs (Intel Xeon), summing to 3.2 min.", "r²SCAN+U single point (90 atoms, 55 k-points, spin-polarised, cell with vacuum): 37 min on 32 vCPUs (Intel Xeon).", "r²SCAN+U single point with band energies (10 atoms, 4×4×4 k-mesh, bands at 1 k-point, spin-polarised): 13 s on 4 vCPUs (Intel Xeon).", "HSE06 single point with band energies (10 atoms, 4×4×4 k-mesh, bands at 2 k-points, spin-polarised): 45 s on 16 vCPUs (AMD EPYC).", "Together these used 48 vCPU-hours.", "These runs were for 4 cuts of its faces together."]}}